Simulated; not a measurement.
{"formula": "K3V2Br2F5", "space_group": "I4/mmm", "property": "relaxed structure and formation energy", "method": {"name": "r²SCAN+U (U = 1 eV on V)", "program": "dft", "known_error": "On oxides and halides with a U in our tests, it missed measured formation enthalpies by 0.03 eV per atom and volumes by 1% on average. Its competing phases and elements may have used any of our builds. Put on one zero, their energies agreed within 0.13 meV per atom in nine of ten, but about one magnetic run in fifty ended in another state."}, "notes": ["A learned potential took the relaxation's first steps, and DFT finished it. No distortion of lower symmetry was looked for, except any that an order of spins or orbitals brings, so the crystal may be unstable against one.", "The hull is built from a list of measured and predicted phases of these elements, in the same method. Most of those were relaxed by a learned potential and then loosely by DFT, which in a few left the potential's cell as it was.", "The energies of the metals with a U, and of O₂, F₂ and Cl₂, each have a shift that is fitted to measured formation enthalpies.", "In our tests on fluorides of Cr and Co, the method favoured the metal's higher valence by about 0.2 eV per metal atom, which bears on the energy above the hull.", "A label such as K1 counts that element's sites, in the structure's order.", "The formation energy is relative to bcc K, V's fitted energy, solid Br₂ and F₂'s fitted energy.", "Our list of phases has no other structure of this formula, so none was compared.", "Its gap is called direct or indirect in the zone of the magnetic cell, which is twice as large as the crystal's primitive cell and folds its bands.", "In our tests on five chlorides and bromides, the gap in r²SCAN with a U was up to 1.5 eV too narrow. We have tested no fluoride, whose gap may be several eV too narrow.", "r²SCAN+U can choose the wrong magnetic order, or give one to a crystal that really has none."], "values": {"formation_energy_eV_per_atom": -2.654, "energy_above_hull_meV_per_atom": 39, "band_gap_eV": 3.48, "gap_is_direct": true, "least_direct_gap_eV": 3.48, "density_g_per_cm3": 3.56, "volume_Å3_per_atom": 18.43, "magnetic_order": "antiferromagnetic", "kind_of_order_is_decided_in_this_method": true, "net_moment_μB_per_formula_unit": 0.0, "dimensions_of_bonding": 3, "is_polar": false, "nearest_neighbours_Å": {"V–F": 2.05, "V–Br": 2.66, "K–F": 2.89}, "neighbours": {"K1": "12 F (8 at 2.90 and 4 at 3.01 Å) [KF₁₂ cuboctahedron]", "K2": "4 F at 2.89 Å, 5 Br (4 at 3.11 and 1 at 3.57 Å) and 4 V at 3.55 Å", "V": "5 F (1 at 2.05 and 4 at 2.13 Å) and 1 Br at 2.66 Å [VF₅Br octahedron]", "Br": "1 V at 2.66 Å and 5 K (4 at 3.11 and 1 at 3.57 Å)", "F1": "2 V at 2.05 Å (180° apart) and 4 K at 3.01 Å", "F2": "2 V at 2.13 Å (175° apart) and 4 K (2 at 2.89 and 2 at 2.90 Å)"}, "shortest_distances_of_other_pairs_Å": {"K–K": 3.92}, "lowest_mixture_of_other_formulas": [{"formula": "KVF3", "space_group": "Pm-3m", "share_of_atoms": 0.417, "formation_energy_eV_per_atom": -3.074, "structure_is_from": "the Materials Project"}, {"formula": "KBr", "space_group": "Fm-3m", "share_of_atoms": 0.333, "formation_energy_eV_per_atom": -1.988, "structure_is_from": "the Materials Project"}, {"formula": "VF2", "space_group": "P4_2/mnm", "share_of_atoms": 0.25, "formation_energy_eV_per_atom": -2.998, "structure_is_from": "the Materials Project"}], "energy_above_that_mixture_meV_per_atom": 39}, "structure": {"cell": {"a": 4.258, "c": 24.39}, "sites": [["K", "2a", 0, 0, 0], ["K", "4e", 0, 0, 0.1609], ["V", "4e", 0, 0, 0.4159], ["Br", "4e", 0, 0, 0.3071], ["F", "2b", 0, 0, 0.5], ["F", "8g", 0, 0.5, 0.0805]], "relaxed_in": "r²SCAN+U (U = 1 eV on V)", "before_relaxation": {"source": "a calculated one from the Alexandria database", "space_group": "I4/mmm", "cell": {"a": 4.337, "c": 25.017}, "sites": [["K", "2a", 0, 0, 0], ["K", "4e", 0, 0, 0.1627], ["V", "4e", 0, 0, 0.4162], ["Br", "4e", 0, 0, 0.3084], ["F", "2b", 0, 0, 0.5], ["F", "8g", 0, 0.5, 0.0812]]}}, "notes_on_the_results": {"notes": ["Through its 1 Br and 5 F, V shares corners with 5 V (V–F–V 175 to 180°). That count leaves out K.", "The strongest bonds, judged by their lengths, form a three-dimensional network, which would be layers without the K–Br bonds of 3.57 Å or more.", "Occupations of the d shells' natural orbitals, out of 1 for each spin, with U = 1 eV on V: V, majority 1.00, 0.99 × 2, 0.12, 0.10 and minority 0.10, 0.09, 0.04 × 3."]}, "run_times": {"relaxation_and_ground_state": ["The learned potential PET-OMat, first guess at the structure, which DFT may not use (12 atoms): 8 s on 4 vCPUs (AMD EPYC).", "r²SCAN+U single point, 11 runs (spin-polarised): from 11 s (12 atoms, 49 k-points, light settings) to 35 s (12 atoms, 243 k-points) on 4 vCPUs (Intel Xeon), summing to 3.3 min.", "r²SCAN+U single point, 3 runs (24 atoms, spin-polarised): from 9 s (36 k-points, light settings) to 29 s (100 k-points) on 16 vCPUs (Intel Xeon), summing to 50 s.", "r²SCAN+U relaxation (12 atoms, 49 k-points, spin-polarised, 6 steps): 37 s on 4 vCPUs (Intel Xeon).", "r²SCAN+U single point (12 atoms, 49 k-points, light settings): 8 s on 4 vCPUs (Intel Xeon).", "r²SCAN+U single point with band energies, 2 runs (24 atoms, 100 k-points, spin-polarised): 20 s (bands at 16 k-points) and 36 s (bands at 45 k-points) on 16 vCPUs (Intel Xeon).", "Together these used 45 vCPU-minutes."]}}